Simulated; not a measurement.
{"formula": "Ca2MnRh4As3", "space_group": "P-4m2", "property": "magnetic moments under pressure", "method": {"name": "r²SCAN, from cells of slightly less and more volume with the shape and atoms relaxed, at 0 K", "program": "dft", "known_error": "In our tests of r²SCAN on three strongly magnetic metals, the net moment's fall with pressure was within 12% of the measured one in two of them, but three times too small in YFe₂, and in 29 crystals whose d ln m/d ln V was 1 or more, another meta-GGA found no magnetic order in half, and typically differed by a factor of two in the rest."}, "notes": ["The remaining notes are on the crystal's structure and ground state.", "r²SCAN can give a metal moments that are too large, or that the real one lacks, and can choose the wrong order."], "structure": {"cell": {"a": 4.133, "c": 10.304}, "sites": [["Ca", "2g", 0, 0.5, 0.2504], ["Mn", "1a", 0, 0, 0], ["Rh", "1c", 0.5, 0.5, 0.5], ["Rh", "1d", 0, 0, 0.5], ["Rh", "2g", 0, 0.5, 0.8669], ["As", "1b", 0.5, 0.5, 0], ["As", "2g", 0, 0.5, 0.6353]], "relaxed_in": "r²SCAN", "starting_structure": "a calculated one from the Alexandria database"}, "values": {"log_moment_slope_with_log_volume": 0.46, "hydrostatic_bulk_modulus_GPa": 128}, "ground_state": {"method": "r²SCAN", "program": "dft", "energy_above_hull_meV_per_atom": 24, "magnetic_order": "antiferromagnetic"}, "notes_on_the_results": {"notes": ["With 2% less and more volume (steps of 0.02 in ln V), and the shape and atoms relaxed, in the same magnetic order, the pressure changes by +2.69 and −2.44 GPa, which is a bulk modulus of 128 GPa. Each 1% of volume changes a by 0.38% and c by 0.24%.", "The integral of the spin density's size, which is 0.48 μB per atom, changes by −0.94% when squeezed and by +0.90% when stretched, so d ln m/d ln V is 0.46."]}, "run_times": {"this_property": ["r²SCAN relaxation in a fixed cell, 5 runs (20 atoms, 243 k-points, spin-polarised): from 35 s (1 step) to 83 s (4 steps) on 16 vCPUs (AMD EPYC), summing to 5.3 min."]}}